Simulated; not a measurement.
{"formula": "Y2Ti2GeSi", "space_group": "P4mm", "property": "altermagnetism and spin splitting", "method": {"name": "r²SCAN", "program": "dft", "known_error": "Its classing of a given order agreed with a second analysis for all 137 antiferromagnets in our tests, so it is as sure as the calculated order and structure."}, "notes": ["The remaining notes are on the crystal's structure and ground state.", "r²SCAN can give a metal moments that are too large, or that the real one lacks, and can choose the wrong order."], "values": {"is_altermagnet": false, "largest_spin_moment_within_a_sphere_μB": 0.71}, "structure": {"cell": {"a": 4.032, "c": 7.707}, "sites": [["Y", "1a", 0, 0, 0], ["Y", "1b", 0.5, 0.5, 0.3033], ["Ti", "2c", 0.5, 0, 0.6555], ["Ge", "1a", 0, 0, 0.4133], ["Si", "1b", 0.5, 0.5, 0.8893]], "relaxed_in": "r²SCAN", "starting_structure": "a calculated one from the Open Quantum Materials Database"}, "ground_state": {"method": "r²SCAN", "program": "dft", "energy_above_hull_meV_per_atom": 0, "magnetic_order": "antiferromagnetic"}, "notes_on_the_results": {"notes": ["In the calculated order, spins are parallel out to 6.38 Å, and opposed in all of the Ti–Ti pairs at 7.71 Å and in none at 8.06 Å. The real crystal's pattern can be another.", "It isn't an altermagnet, since a translation takes one spin's atoms to the other's, which makes the two spins' bands the same at every k-point. None of the orders that were searched is one."]}}